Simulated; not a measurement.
{"formula": "C10H7N5O2", "space_group": "Cc", "property": "band gap under pressure", "method": {"name": "r²SCAN+rVV10, from cells of slightly less and more volume with the shape and atoms relaxed, at 0 K", "program": "dft", "known_error": "In our tests of r²SCAN on nine mostly stiff crystals without moments, the gap's dE/d ln V was on average 1.0 eV from the measured one and its dE/dP 7 meV per GPa, though a soft crystal's error per GPa can be many times that."}, "notes": ["Its molecules, chains or layers are only weakly bound to one another, so the modulus, and any slope per GPa, is rough."], "caution": "The crystal's structure or ground state is in some doubt; see the notes after the results.", "structure": {"cell": {"a": 3.623, "b": 26.749, "c": 10.02, "beta": 93.35}, "sites": [["C", "4a", 0, 0.0415, 0], ["C", "4a", 0.0489, 0.1286, 0.054], ["C", "4a", 0.0668, 0.2139, 0.6546], ["C", "4a", 0.1233, 0.0788, 0.087], ["C", "4a", 0.2385, 0.3959, 0.3457], ["C", "4a", 0.2608, 0.1676, 0.2748], ["C", "4a", 0.3083, 0.4454, 0.3812], ["C", "4a", 0.359, 0.3587, 0.4332], ["C", "4a", 0.4199, 0.2136, 0.3061], ["C", "4a", 0.4243, 0.2383, 0.1823], ["H", "4a", 0.0576, 0.0028, 0.0231], ["H", "4a", 0.0887, 0.3868, 0.2523], ["H", "4a", -0.0067, 0.1038, 0.3268], ["H", "4a", 0.202, 0.1369, 0.4547], ["H", "4a", 0.2896, 0.0688, 0.1761], ["H", "4a", 0.3049, 0.3198, 0.4101], ["H", "4a", 0.5162, 0.2273, 0.4031], ["O", "4a", 0.236, 0.4716, 0.8249], ["O", "4a", 0.4889, 0.0271, 0.6899], ["N", "4a", 0.1851, 0.175, 0.6303], ["N", "4a", 0.1704, 0.4848, 0.2925], ["N", "4a", 0.185, 0.1675, 0.138], ["N", "4a", 0.1936, 0.1284, 0.3558], ["N", "4a", 0.2803, 0.2113, 0.0799]], "relaxed_in": "r²SCAN+rVV10", "starting_structure": "a measured one from the Crystallography Open Database"}, "values": {"gap_slope_with_pressure_meV_per_GPa": -126, "gap_slope_with_log_volume_eV": 1.58, "least_direct_gap_slope_with_log_volume_eV": 1.66, "hydrostatic_bulk_modulus_GPa": 12.6}, "ground_state": {"method": "r²SCAN+rVV10", "program": "dft", "energy_above_hull_meV_per_atom": 393, "band_gap_eV": 1.56, "magnetic_order": "none"}, "notes_on_the_results": {"notes": ["With 2% less and more volume (steps of 0.02 in ln V), and the shape and atoms relaxed, the pressure changes by +0.27 and −0.23 GPa, which is a bulk modulus of 12.6 GPa. Each 1% of volume changes a by 0.47%, b by 0.19% and c by 0.37%, and the angles too.", "The r²SCAN+rVV10 gap changes by −33 meV when squeezed and by +30 meV when stretched, so dE/d ln V is 1.58 eV and dE/dP is −125.6 meV per GPa.", "The least direct gap changes by −34 meV when squeezed and by +32 meV when stretched, so its dE/d ln V is 1.66 eV and its dE/dP is −132.0 meV per GPa.", "The remaining notes are on the crystal's structure and ground state.", "Its volume ends 7% smaller than in the measured structure from which it began. The calculation leaves out thermal and zero-point expansion.", "In our tests on crystals of molecules, so narrow a gap in r²SCAN+rVV10 was typically 25 to 40% narrower than HSE06's, which may itself be too narrow."]}, "run_times": {"this_property": ["r²SCAN+rVV10 relaxation in a fixed cell, 9 runs (48 atoms, 80 k-points): from 28 s (1 step) to 2.5 min (9 steps) on 16 vCPUs (Intel Xeon), summing to 13 min.", "r²SCAN+rVV10 single point with band energies, 3 runs (48 atoms, 45 k-points, bands at 34 k-points): 14 to 28 s each on 16 vCPUs, summing to 64 s.", "Together these used 3.8 vCPU-hours."]}}